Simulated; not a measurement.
{"fragment": "H", "formula": "H", "covered_by": "Me-amd*, 4 in the cell, or 2.5 a nm²", "abbreviations": {"Me-amd": "N,N'-dimethylacetamidinate, C4H9N2"}, "face": "Ir(111)", "about": "Part of a network of reactions for the thermal atomic layer deposition of Ir on itself. The slab was cut from the crystal at rev-vdW-DF2's lattice (a = 3.859 Å), and is 11.1 Å thick, with its lowest 67% of atoms held. In rev-vdW-DF2's tests of this slab with Cl, CO and an adatom, a finer k-mesh than the energies' moved an energy of adsorption by up to 0.02 eV (1.0%), a wider cell (where the site was the same) by 0.05 eV (2.3%), and more held layers by 0.06 eV (2.9%), where the percentages are of those energies' mean size.", "method": "Plane-wave PAW DFT in our DFT code. rev-vdW-DF2 made the structures and vibrations, from starts that learned potentials proposed, and r²SCAN+rVV10, optB88-vdW and RPBE are single points on those structures. optB88-vdW is close kin to rev-vdW-DF2, so their agreement shows little. RPBE has no dispersion, so it binds large fragments too weakly, to the slab and to each other. A star marks what is adsorbed. Energies are electronic, with no zero-point energy unless they say so. PET-MAD ran with D3 dispersion. The slab is Ir150, with its lowest 100 atoms held, in a cell of 1.61 nm² by 30 Å, with a dipole correction. Its k-mesh is 2×2 shifted for structures and 3×3 shifted for energies, which are extrapolated from a Gaussian smearing of 0.2 eV. Each energy had a search for lower electronic states. rev-vdW-DF2's also tested for a magnet, and the other methods have spin only where it found one. In a bond or a structure the slab's atoms are marked (s) and the layer's (l), and z is from the slab's highest atom under the layer alone. Atoms count as bonded within 1.22 times the sum of their covalent radii plus 0.1 Å, and hollows of different stacking aren't told apart. Wavenumbers are with the slab held still, so by the reduced mass the stretch of a bond to one of its atoms is too low, by up to about half where that atom is much the lighter. The layer is held still too, so the stretch of a heavy atom's bond to one of its light atoms can be several times too low. The layer's copies are spectators, and whatever the equation names is added to them. Every structure has that same count, which stay whole on the slab but are arranged anew, and its energy is taken against the layer alone, as its own search arranged it, which needn't be the lowest way. What is added can squeeze the spectators into the rest of a small cell, which can cost more than on a wide face at this coverage. Only a metal atom that is added, bare or in a complex, may bond to spectators, and not if one of its ligands is their like. Any other bond to one counts as another species, and so as another step. Whether such a layer would form, or last at a process's temperature, isn't tested here.", "the_layer_alone_in_rev-vdW-DF2": {"copies_by_their_bonds": {"N to 1 Ir (×2)": 4}}, "known_errors": ["Against 9 binding energies of H, O and small molecules on Ru, Rh and Ir, derived from measurements, the mean absolute error was 0.33 eV (29% of the mean size) in rev-vdW-DF2, 0.49 (43%) in r²SCAN+rVV10, 0.33 (29%) in optB88-vdW and 0.29 (25%) in RPBE. In rev-vdW-DF2, all of them were too strong. RPBE's error is mostly that of NH₃ and two alkanes, which it binds too weakly or not at all. In rev-vdW-DF2, 7 differences between them of over 0.2 eV (0.61 on average) were 25% off, and 100% had the right sign. So rev-vdW-DF2 missed our pass mark (0.2 eV and 25%, with differences under 50% off and 85% right in sign). Trends between faces are barely tested. No measured case had a halogen, a precursor or a large ligand, or was on Mo or a compound.", "That check is of clean faces. Among spectators only two values were checked, water's binding among O on Ru and CO's barrier to burning among O on Rh (with 0.44 of a layer, against the measured 0.5), and the mean absolute error was 0.18 eV (20% of the mean size) in rev-vdW-DF2, 0.33 (37%) in r²SCAN+rVV10, 0.18 (21%) in optB88-vdW and 0.27 (30%) in RPBE. These are too few for a pass.", "A lower arrangement may exist. A fragment that is no step's reactant has seldom had such a start.", "Of 161 random states and tops on covered faces, a search twice as long from another seed found one lower by over 0.1 eV for 29 (18%), by 1.12 eV at most, and only a higher one for 25. It found one for 1 of the 2 that had none.", "In 14 random cases with no spin in the narrower cells, VASP's r²SCAN+rVV10 gave the saddles' heights over their two ends within 0.008 eV of this program's on average (1.0% of their mean size), and 0.04 eV at worst."], "search": "The learned potential PET-MAD relaxed 73 starts, and then 32 changes to the lowest. Some were set aside, as a spectator broke up (8 starts). Another learned potential relaxed the lowest again. DFT relaxed 4 of the proposed structures.", "reaction": "0.5 H2(g) → H*", "its_energy_eV": {"covered": {"rev-vdW-DF2": -0.49, "r²SCAN+rVV10": -0.61, "optB88-vdW": -0.46, "RPBE": -0.29, "range": "0.32 eV, 69% of their mean size (0.15 eV without RPBE)", "signs": "agree"}, "clean": {"rev-vdW-DF2": -0.5, "r²SCAN+rVV10": -0.62, "optB88-vdW": -0.47, "RPBE": -0.37}}, "rise_from_the_clean_face_eV": {"rev-vdW-DF2": 0.01, "r²SCAN+rVV10": 0.01, "optB88-vdW": 0.01, "RPBE": 0.09, "range": "0.08 eV, of values near zero (0.00 eV without RPBE)", "signs": "too near zero to tell"}, "in_rev-vdW-DF2": {"bonded": "H to 1 Ir", "bonded_on_the_clean_face": "H to 1 Ir", "bonds_to_the_slab_Å": {"H1–Ir(s)": [1.6]}, "bader_charge_e": -0.12, "work_function_eV": {"the_layer_alone": 3.1, "with_it": 3.1}, "wavenumbers_cm-1": "422 568 2107", "to_the_nearest_spectators_Å": ["H1–H(l) 2.18", "H1–H(l) 2.34", "H1–H(l) 3.08"], "structure_Å": "H1 0.00 0.00 1.55; Ir(s) -0.01 0.02 -0.06; H(l) 1.35 0.74 3.10; H(l) -1.66 -1.50 2.24; H(l) 0.66 -2.93 2.25"}, "notes": ["Some of the clean face's values are from a cell of another width."], "run_times": ["a search for a fragment's layers with the learned potential PET-MAD (270 atoms): 10,262 s on 16 vCPUs (AMD EPYC).", "anneals by molecular dynamics, and relaxations with a learned potential, and not DFT (210 atoms): 48 s on one shared H100.", "relaxations with a learned potential, and not DFT, 2 runs (210 to 211 atoms): 1 to 2 s each on one shared H100.", "rev-vdW-DF2 relaxation of a slab in our DFT code, 8 runs (210 to 211 atoms): 348 to 953 s each on 16 vCPUs (AMD EPYC, Intel Xeon).", "rev-vdW-DF2 single point on a slab in our DFT code, with a search for lower electronic states, 2 runs (210 to 211 atoms): 805 to 1,086 s each on 32 vCPUs (AMD EPYC, Intel Xeon).", "a search for a fragment's poses with the learned potential PET-MAD (151 atoms): 114 s on 16 vCPUs (AMD EPYC).", "a search for a fragment's poses among spectators with the learned potential PET-MAD (211 atoms): 952 s on 16 vCPUs (Intel Xeon).", "r²SCAN+rVV10 single point on a slab in our DFT code, with a search for lower electronic states, 2 runs (210 to 211 atoms): 540 to 612 s each on 32 vCPUs (Intel Xeon).", "optB88-vdW single point on a slab in our DFT code, with a search for lower electronic states, 2 runs (210 to 211 atoms): 124 to 194 s each on 32 vCPUs (AMD EPYC, Intel Xeon).", "RPBE single point on a slab in our DFT code, with a search for lower electronic states, 2 runs (210 to 211 atoms): 136 to 217 s each on 32 vCPUs (Intel Xeon).", "rev-vdW-DF2 single point on a slab in our DFT code, with a search for lower electronic states (210 atoms): 254 s on 16 vCPUs (Intel Xeon).", "rev-vdW-DF2 force constants of an adsorbate by finite differences in our DFT code (211 atoms): 746 s on 16 vCPUs (Intel Xeon)."]}